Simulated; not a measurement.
{"formula": "SrCaS2", "space_group": "P4/mmm", "property": "electric field gradients and quadrupole couplings", "method": {"name": "r²SCAN+rVV10", "program": "dft", "known_error": "In our tests on 74 crystals, 83 quadrupole couplings of various elements lay typically 10% from the measured ones, and within 25% four times in five, though small ones can be far off."}, "notes": ["The gradients are for atoms at rest. Vzz is the tensor's principal value of largest size. A coupling is the size of eQVzz/h, for the isotope's tabulated quadrupole moment Q (Stone, IAEA, INDC(NDS)-0833, 2021). A site's number counts its element's sites in the structure's order.", "The remaining notes are on the crystal's structure and ground state.", "The gap in r²SCAN+rVV10 is typically 20 to 30% too narrow, by our tests."], "caution": "The crystal's structure or ground state is in some doubt; see the notes after the results.", "values": {"sites": {"Sr": {"Vzz_1e21_V_per_m2": 0.048, "asymmetry": 0.0, "isotope": "87Sr", "quadrupole_coupling_size_MHz": 0.355, "highest_NQR_line_MHz": 0.059}, "Ca": {"Vzz_1e21_V_per_m2": -0.062, "asymmetry": 0.0, "isotope": "43Ca", "quadrupole_coupling_size_MHz": 0.061, "highest_NQR_line_MHz": 0.013}, "S1": {"Vzz_1e21_V_per_m2": -2.65, "asymmetry": 0.0, "Vzz_axis": "along c (towards a neighbouring Sr)", "isotope": "33S", "quadrupole_coupling_size_MHz": 4.45, "highest_NQR_line_MHz": 2.22}, "S2": {"Vzz_1e21_V_per_m2": 2.63, "asymmetry": 0.0, "Vzz_axis": "along c (towards a neighbouring Ca)", "isotope": "33S", "quadrupole_coupling_size_MHz": 4.42, "highest_NQR_line_MHz": 2.21}}}, "structure": {"cell": {"a": 4.144, "c": 5.858}, "sites": [["Sr", "1a", 0, 0, 0], ["Ca", "1d", 0.5, 0.5, 0.5], ["S", "1b", 0, 0, 0.5], ["S", "1c", 0.5, 0.5, 0]], "relaxed_in": "r²SCAN+rVV10", "starting_structure": "a calculated one from the Materials Project"}, "ground_state": {"method": "r²SCAN+rVV10", "program": "dft", "energy_above_hull_meV_per_atom": 32, "magnetic_order": "none"}, "notes_on_the_results": {"notes": ["By Löwdin's projections, S1's p orbital along the axis of Vzz holds 1.66 electrons, and the two across it 1.64 each on average; S2's p orbital along the axis of Vzz holds 1.61 electrons, and the two across it 1.63 each on average. These counts move charge from anions to cations, so they compare only between sites with like neighbours, and to about 0.03 electron. In our tests an imbalance of under 0.2 electron followed the gradient poorly.", "The remaining notes are on the crystal's structure and ground state.", "Another structure of this formula, one from Alexandria in space group R-3m, lies 20 meV per atom below the crystal."]}, "run_times": {"this_property": ["r²SCAN+rVV10 single point with electric field gradients (4 atoms, 392 k-points): 5 s on 4 vCPUs (AMD EPYC).", "r²SCAN+rVV10 single point (4 atoms, 392 k-points): 7 s on 4 vCPUs (AMD EPYC).", "Together these used 48 vCPU-seconds."]}}